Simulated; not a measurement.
{"material": "amorphous Si₀.₇Mg₀.₃O₁.₀₃N₀.₄₄ on monolayer MoS₂", "family": "amorphous insulators on monolayer channels", "design": {"channel": "MoS2", "host": "Si", "guest": "Mg", "share": 0.3, "nitrogen": 0.3}, "what": "one periodic stack of amorphous Si₀.₇Mg₀.₃O₁.₀₃N₀.₄₄ and monolayer MoS₂, with two interfaces", "formula": "Mg17Mo12H8N26O60S24Si39", "method": "A stack is periodic, with one perfect trigonal prismatic sheet of 12 formula units between the two faces of a film of the insulator. The film was melted and quenched alone by the learned potential PET-MAD, with every mass set to 25 u, and four hydrogens on each face, which extra anions balance (two H₂O in an oxide). Restraints kept it within 21 Å, the anions apart, and each hydrogen on an anion near its face. That potential, with D3's dispersion, laid the sheet on the film and set the stack's height. Then r²SCAN+rVV10 relaxed its atoms for up to about eight steps at Γ, and r²SCAN at one other k-point lined up the sheet and the film's middle by the potentials at their atoms. The insulator's edges are medians over 6 cells of the glass alone, which PET-MAD quenched and r²SCAN relaxed. They are from PBE0 with 1/ε∞ of exact exchange, in one snapshot of PET-MAD's zero-point and 300 K vibrations. The sheet is cut from the 2H crystal, as r²SCAN+rVV10 relaxes that. Its edges are the free sheet's in HSE06, each moved as spin–orbit coupling moves r²SCAN's. The code is our DFT code, but for the crystal, the spin–orbit shifts and the glass's ε∞, which are VASP's.", "check_against_measurements": {"summary": "This method failed its check, against 20 barriers for holes by photoemission on MoS₂ and WS₂ of one or more layers. A change of insulator was 1.31 eV off (root mean square), where 0.5 was allowed and predicting no change gives 1.28. The values were 1.0 eV off, and the worst, one each of TiO₂ and ZnO, 2.5 eV. Three changes of channel on silica were 0.95 eV off, against 0.57. Six conduction edges by internal photoemission were from 0.4 eV too low to 1.4 eV too high. These figures are from before hydrogen was tethered to the anions in the melt. The channel's gap, which the barrier for electrons subtracts, is unchecked, as are the density, the permittivity and the bonds.", "properties": {}}, "caveats": ["The barriers rest on the dipoles of the film's faces, which the potential and the assumed amount of hydrogen set, and the standard errors leave that out. The potential feels no long-range field, and nothing keeps a film unpolarised. So a stack's barriers are for the film's middle, between faces whose own can differ by 2 eV. An insulator that is grown on a sheet may meet it quite differently, and its screening of the sheet's gap isn't included.", "A stack has a gap if r²SCAN gives it over 0.3 eV at its one k-point. The others are averaged in, and the mean is unsound if they are the majority.", "By our own rule, a cell is partly crystallised if its cations' strongest Bragg peak is over half a perfect crystal's. Glassy ones have 0.15 to 0.4 of it, and some lie between.", "The hybrid's gaps of these glasses can miss those of real films by about 2 eV either way. Silica's is 9.9 eV against a measured 8.9 (Afanas'ev and Stesmans, 2000).", "The quick quench leaves defects in some films, such as molecules of water, or silicon with under four anions."], "against_photoemission": "This very pair wasn't compared. In the check's SiO₂ on monolayer MoS₂, the insulator's conduction edge over the channel's valence edge is 1.41 eV above one group's measured value. In the check's SiO₂ on multilayer MoS₂, the insulator's conduction edge over the channel's valence edge is 0.97 eV above one group's measured value. Nitrogen moves the valence edge, and this design may miss by another amount.", "this_stack": {"electron_barrier_ev": 2.699, "hole_barrier_ev": 1.465, "r2scan_gap_at_one_k_point_ev": 0.034}, "mean_of_all_stacks": {"electron_barrier_ev": 2.548, "hole_barrier_ev": 1.61, "percent_with_a_gap": 68.75}, "partly_crystallised": false, "strongest_bragg_peak_of_the_cations": 0.168, "closest_pair_across_without_hydrogen": {"atoms": "S–O", "angstrom": 2.92}, "hydrogens_on_no_anion": 0, "quench_ps": 15.0, "structure_from_learned_potential": {"lattice_angstrom": [[11.0, 0.0, 0.0], [-5.5, 9.526, 0.0], [0.0, 0.0, 26.106]], "sites_fractional": [["Mo", 0.1608, 0.6842, 0.0606], ["S", 0.8252, 0.3523, 0.0034], ["S", 0.8273, 0.3512, 0.1214], ["Mo", 0.3273, 0.0186, 0.0599], ["S", 0.9932, 0.6838, 0.0015], ["S", 0.9958, 0.6863, 0.1208], ["Mo", 0.1608, 0.1834, 0.0607], ["S", 0.8276, 0.8509, 0.0014], ["S", 0.8279, 0.8518, 0.1204], ["Mo", 0.327, 0.5169, 0.0608], ["S", 0.9938, 0.1841, 0.0016], ["S", 0.9939, 0.1835, 0.1205], ["Mo", 0.4949, 0.8516, 0.0603], ["S", 0.1597, 0.5163, 0.0013], ["S", 0.1604, 0.5165, 0.1199], ["Mo", 0.4942, 0.3511, 0.0609], ["S", 0.1599, 0.0171, 0.0009], ["S", 0.1613, 0.0171, 0.1201], ["Mo", 0.6616, 0.685, 0.0612], ["S", 0.3277, 0.3509, 0.0012], ["S", 0.3274, 0.3511, 0.1203], ["Mo", 0.8276, 0.017, 0.0609], ["S", 0.4947, 0.684, 0.0018], ["S", 0.4938, 0.6851, 0.1203], ["Mo", 0.6598, 0.184, 0.0616], ["S", 0.3276, 0.851, 0.0006], ["S", 0.3295, 0.8542, 0.1187], ["Mo", 0.8272, 0.5189, 0.0621], ["S", 0.4951, 0.1855, 0.0011], ["S", 0.4923, 0.1838, 0.1204], ["Mo", 0.9941, 0.8511, 0.0609], ["S", 0.6618, 0.5185, 0.0018], ["S", 0.6598, 0.5186, 0.1211], ["Mo", 0.9934, 0.3503, 0.0612], ["S", 0.662, 0.0191, 0.0014], ["S", 0.6609, 0.0167, 0.1206], ["Mg", 0.6997, 0.4786, 0.5584], ["O", 0.3175, 0.2842, 0.5817], ["Mg", 0.9403, 0.5639, 0.4898], ["Si", 0.6192, 0.8665, 0.4309], ["Mg", 0.325, 0.9005, 0.5032], ["Si", 0.2368, 0.2974, 0.4109], ["O", 0.3056, 0.0847, 0.523], ["O", 0.3928, 0.0762, 0.3451], ["O", 0.1049, 0.2809, 0.5266], ["N", 0.5613, 0.7033, 0.4524], ["Si", 0.6189, 0.7027, 0.7129], ["Si", 0.7484, 0.6572, 0.2765], ["N", 0.0562, 0.9523, 0.4426], ["Mg", 0.4885, 0.574, 0.6225], ["N", 0.0664, 0.3949, 0.7176], ["O", 0.0758, 0.2401, 0.433], ["Si", 0.9662, 0.436, 0.7534], ["O", 0.7683, 0.0728, 0.8149], ["N", 0.5651, 0.2085, 0.4351], ["O", 0.3426, 0.4451, 0.4385], ["O", 0.7797, 0.3341, 0.6417], ["Mg", 0.107, 0.261, 0.285], ["O", 0.2818, 0.3064, 0.7162], ["O", 0.2153, 0.687, 0.2099], ["Si", 0.2823, 0.9203, 0.8], ["N", 0.2957, 0.5609, 0.2831], ["Si", 0.7472, 0.7973, 0.5633], ["O", 0.9456, 0.5704, 0.8622], ["O", 0.387, 0.8546, 0.8125], ["O", 0.5988, 0.2547, 0.8458], ["O", 0.64, 0.0346, 0.2938], ["O", 0.5886, 0.6171, 0.2599], ["Mg", 0.0951, 0.9586, 0.5246], ["Mg", 0.3921, 0.0564, 0.6919], ["N", 0.1593, 0.8263, 0.5626], ["N", 0.5941, 0.0984, 0.6659], ["Si", 0.6484, 0.1938, 0.6076], ["Si", 0.186, 0.6233, 0.4493], ["Si", 0.4506, 0.2425, 0.8383], ["N", 0.1339, 0.8307, 0.3544], ["N", 0.3471, 0.8333, 0.2989], ["Si", 0.5024, 0.5624, 0.4147], ["O", 0.9933, 0.7661, 0.6467], ["O", 0.9088, 0.9436, 0.7996], ["O", 0.1685, 0.5381, 0.8782], ["O", 0.2584, 0.9167, 0.7391], ["Si", 0.9855, 0.6743, 0.8116], ["Mg", 0.75, 0.2416, 0.8227], ["O", 0.1302, 0.3154, 0.6241], ["O", 0.9222, 0.1571, 0.3137], ["N", 0.4784, 0.6693, 0.8667], ["O", 0.1782, 0.176, 0.2432], ["Si", 0.1687, 0.3478, 0.7505], ["Si", 0.5201, 0.8789, 0.3148], ["Si", 0.6715, 0.264, 0.6953], ["N", 0.1917, 0.5869, 0.3841], ["O", 0.7955, 0.9241, 0.4219], ["O", 0.8983, 0.3282, 0.9036], ["O", 0.3826, 0.2961, 0.8806], ["O", 0.1292, 0.8194, 0.8271], ["Si", 0.2723, 0.9345, 0.3143], ["Mg", 0.914, 0.1068, 0.3887], ["N", 0.0611, 0.5922, 0.2983], ["O", 0.3072, 0.9687, 0.4337], ["O", 0.2088, 0.3438, 0.3524], ["Si", 0.8827, 0.8571, 0.4552], ["N", 0.4521, 0.5849, 0.3552], ["O", 0.8495, 0.2284, 0.4769], ["Si", 0.4164, 0.2323, 0.5484], ["O", 0.5269, 0.5261, 0.7009], ["O", 0.4806, 0.3533, 0.5009], ["O", 0.3384, 0.525, 0.5693], ["O", 0.7881, 0.323, 0.7425], ["Si", 0.0211, 0.3142, 0.4814], ["N", 0.6286, 0.7515, 0.7749], ["O", 0.856, 0.7985, 0.246], ["N", 0.8805, 0.5371, 0.3656], ["O", 0.4653, 0.3676, 0.7922], ["Si", 0.9203, 0.8621, 0.6634], ["Si", 0.6025, 0.9821, 0.5395], ["O", 0.2184, 0.9718, 0.2625], ["Si", 0.0319, 0.6895, 0.5979], ["N", 0.526, 0.2756, 0.7069], ["N", 0.0871, 0.7039, 0.4381], ["Mg", 0.5812, 0.8798, 0.8151], ["N", 0.613, 0.9904, 0.4725], ["O", 0.8255, 0.8686, 0.6163], ["Si", 0.9279, 0.0932, 0.8155], ["Si", 0.2256, 0.6687, 0.2711], ["Si", 0.1348, 0.8702, 0.418], ["O", 0.9776, 0.1309, 0.8762], ["N", 0.8708, 0.8627, 0.5186], ["Si", 0.3026, 0.9259, 0.6014], ["O", 0.6439, 0.6267, 0.5729], ["N", 0.5662, 0.2689, 0.5783], ["Mg", 0.1374, 0.7389, 0.6966], ["N", 0.4511, 0.9484, 0.5677], ["Mg", 0.1963, 0.1721, 0.6515], ["O", 0.5444, 0.7429, 0.667], ["O", 0.2975, 0.0586, 0.6282], ["Si", 0.4034, 0.1206, 0.4052], ["O", 0.7862, 0.5331, 0.267], ["O", 0.2748, 0.4717, 0.7894], ["Si", 0.487, 0.6556, 0.2944], ["Si", 0.8029, 0.7924, 0.7752], ["N", 0.6003, 0.4782, 0.4089], ["O", 0.0757, 0.5953, 0.6323], ["O", 0.7201, 0.1258, 0.5689], ["Si", 0.7685, 0.5938, 0.3858], ["Si", 0.0064, 0.4636, 0.868], ["Si", 0.4567, 0.3683, 0.7297], ["Si", 0.7787, 0.1698, 0.3207], ["Si", 0.6997, 0.1575, 0.4412], ["O", 0.8333, 0.7004, 0.4332], ["O", 0.8134, 0.3186, 0.293], ["Si", 0.2762, 0.5222, 0.3486], ["O", 0.9021, 0.5965, 0.5607], ["Mg", 0.4399, 0.6619, 0.5155], ["O", 0.326, 0.7278, 0.4807], ["O", 0.3423, 0.0812, 0.8189], ["Si", 0.8811, 0.487, 0.3021], ["Si", 0.2197, 0.3594, 0.5724], ["Si", 0.0702, 0.6482, 0.3654], ["O", 0.5493, 0.8786, 0.377], ["O", 0.7519, 0.6825, 0.3383], ["O", 0.8475, 0.692, 0.8057], ["O", 0.3127, 0.2051, 0.4079], ["N", 0.7991, 0.7677, 0.7096], ["O", 0.0373, 0.0146, 0.6784], ["O", 0.0622, 0.2041, 0.7821], ["Mg", 0.5107, 0.892, 0.6452], ["Si", 0.5976, 0.3701, 0.4578], ["Mg", 0.3868, 0.4511, 0.8443], ["O", 0.9558, 0.3748, 0.8128], ["O", 0.7442, 0.4395, 0.4865], ["N", 0.7635, 0.1618, 0.384], ["N", 0.0184, 0.6075, 0.7577], ["Mg", 0.0177, 0.4014, 0.6448], ["O", 0.315, 0.8445, 0.6526], ["N", 0.0742, 0.4814, 0.4821], ["O", 0.6182, 0.842, 0.5555], ["Mg", 0.302, 0.6462, 0.8263], ["H", 0.9554, 0.8409, 0.2529], ["H", 0.1934, 0.7588, 0.2006], ["H", 0.2062, 0.0571, 0.2565], ["H", 0.1837, 0.1806, 0.2066], ["H", 0.0729, 0.1532, 0.8825], ["H", 0.5773, 0.6862, 0.8613], ["H", 0.9276, 0.2579, 0.9058], ["H", 0.4688, 0.6783, 0.905]]}, "structure_after_r2scan": {"lattice_angstrom": [[11.0, 0.0, 0.0], [-5.5, 9.526, 0.0], [0.0, 0.0, 26.106]], "sites_fractional": [["Mo", 0.0926, 0.6969, 0.0597], ["S", 0.7592, 0.3645, 0.0005], ["S", 0.759, 0.3642, 0.1201], ["Mo", 0.2599, 0.0325, 0.0593], ["S", 0.9261, 0.6976, 0.0002], ["S", 0.9269, 0.6975, 0.1198], ["Mo", 0.0937, 0.1972, 0.0607], ["S", 0.7597, 0.8643, 0.0003], ["S", 0.7592, 0.8628, 0.1201], ["Mo", 0.2584, 0.5306, 0.06], ["S", 0.9263, 0.1956, 0.0021], ["S", 0.9264, 0.1973, 0.1206], ["Mo", 0.4265, 0.8645, 0.0597], ["S", 0.0912, 0.5297, 0.0003], ["S", 0.0911, 0.5295, 0.1194], ["Mo", 0.4263, 0.3642, 0.0597], ["S", 0.0923, 0.0313, 0.0002], ["S", 0.0936, 0.0303, 0.12], ["Mo", 0.5931, 0.6972, 0.0598], ["S", 0.2589, 0.3639, 0.0001], ["S", 0.2604, 0.365, 0.1199], ["Mo", 0.7592, 0.0299, 0.0608], ["S", 0.4254, 0.697, 0.0004], ["S", 0.4266, 0.6976, 0.1193], ["Mo", 0.5928, 0.1978, 0.0601], ["S", 0.2597, 0.8645, 0.9998], ["S", 0.2597, 0.8664, 0.1183], ["Mo", 0.7596, 0.5312, 0.0602], ["S", 0.4272, 0.1986, 0.9998], ["S", 0.4258, 0.1979, 0.1197], ["Mo", 0.9262, 0.864, 0.0601], ["S", 0.5933, 0.5307, 0.9999], ["S", 0.5928, 0.5308, 0.1197], ["Mo", 0.9251, 0.3635, 0.0602], ["S", 0.5941, 0.0315, 0.0004], ["S", 0.5921, 0.0305, 0.12], ["Mg", 0.7155, 0.4751, 0.5578], ["O", 0.3329, 0.28, 0.5811], ["Mg", 0.9566, 0.5621, 0.4898], ["Si", 0.636, 0.8641, 0.4302], ["Mg", 0.3451, 0.9023, 0.5019], ["Si", 0.2531, 0.2951, 0.4106], ["O", 0.3219, 0.0791, 0.5231], ["O", 0.4105, 0.0744, 0.3441], ["O", 0.1187, 0.2784, 0.5271], ["N", 0.5762, 0.7002, 0.452], ["Si", 0.6325, 0.6948, 0.7135], ["Si", 0.761, 0.6504, 0.2743], ["N", 0.0721, 0.9508, 0.4419], ["Mg", 0.5024, 0.5687, 0.6221], ["N", 0.0788, 0.3869, 0.72], ["O", 0.0921, 0.2374, 0.4333], ["Si", 0.978, 0.4285, 0.7558], ["O", 0.7823, 0.067, 0.8172], ["N", 0.5812, 0.2053, 0.4341], ["O", 0.3583, 0.4424, 0.4385], ["O", 0.7948, 0.3303, 0.6433], ["Mg", 0.1265, 0.2595, 0.2835], ["O", 0.2952, 0.3002, 0.7183], ["O", 0.244, 0.6953, 0.2085], ["Si", 0.2963, 0.917, 0.8016], ["N", 0.3114, 0.5568, 0.2822], ["Si", 0.7616, 0.7919, 0.5626], ["O", 0.9597, 0.5672, 0.8639], ["O", 0.4013, 0.8518, 0.8139], ["O", 0.6098, 0.2491, 0.848], ["O", 0.6591, 0.0298, 0.2931], ["O", 0.6, 0.6094, 0.2585], ["Mg", 0.1101, 0.9535, 0.5237], ["Mg", 0.406, 0.0492, 0.6929], ["N", 0.1738, 0.8211, 0.5642], ["N", 0.6099, 0.0948, 0.6664], ["Si", 0.6655, 0.191, 0.6083], ["Si", 0.2013, 0.6215, 0.4476], ["Si", 0.4619, 0.2377, 0.8404], ["N", 0.1516, 0.83, 0.3529], ["N", 0.3651, 0.8309, 0.2983], ["Si", 0.5184, 0.5591, 0.4142], ["O", 0.007, 0.7611, 0.6474], ["O", 0.9263, 0.942, 0.7991], ["O", 0.1818, 0.5322, 0.8791], ["O", 0.2719, 0.9113, 0.7407], ["Si", 0.0012, 0.6703, 0.8133], ["Mg", 0.7605, 0.2349, 0.8243], ["O", 0.1481, 0.3124, 0.6248], ["O", 0.9408, 0.1529, 0.3122], ["N", 0.496, 0.6705, 0.868], ["O", 0.2152, 0.1881, 0.2431], ["Si", 0.1842, 0.3428, 0.7529], ["Si", 0.5372, 0.875, 0.314], ["Si", 0.6857, 0.2593, 0.6963], ["N", 0.2061, 0.5841, 0.3828], ["O", 0.8114, 0.9213, 0.4213], ["O", 0.9105, 0.3292, 0.9074], ["O", 0.3933, 0.2926, 0.8821], ["O", 0.1438, 0.8152, 0.8289], ["Si", 0.2908, 0.9332, 0.3128], ["Mg", 0.933, 0.103, 0.3873], ["N", 0.0783, 0.5913, 0.2962], ["O", 0.3227, 0.9665, 0.4327], ["O", 0.2229, 0.3404, 0.3524], ["Si", 0.8982, 0.8534, 0.4542], ["N", 0.4663, 0.5795, 0.3549], ["O", 0.8653, 0.226, 0.4768], ["Si", 0.4317, 0.2281, 0.5478], ["O", 0.542, 0.5193, 0.7024], ["O", 0.4967, 0.3483, 0.5004], ["O", 0.3531, 0.5212, 0.5689], ["O", 0.8011, 0.3158, 0.7442], ["Si", 0.0366, 0.3103, 0.4808], ["N", 0.646, 0.7494, 0.7752], ["O", 0.8651, 0.7917, 0.243], ["N", 0.8969, 0.5354, 0.3632], ["O", 0.4793, 0.3628, 0.7939], ["Si", 0.9346, 0.8581, 0.6627], ["Si", 0.6191, 0.9785, 0.5391], ["O", 0.2399, 0.9712, 0.2604], ["Si", 0.0465, 0.6833, 0.5993], ["N", 0.5392, 0.2686, 0.7083], ["N", 0.1021, 0.7012, 0.4366], ["Mg", 0.5956, 0.8735, 0.8184], ["N", 0.6298, 0.9879, 0.4722], ["O", 0.839, 0.8629, 0.616], ["Si", 0.9422, 0.0885, 0.8183], ["Si", 0.2433, 0.6671, 0.2697], ["Si", 0.1505, 0.8682, 0.4165], ["O", 0.9862, 0.1206, 0.8795], ["N", 0.885, 0.8548, 0.5178], ["Si", 0.319, 0.9216, 0.6018], ["O", 0.659, 0.6213, 0.5731], ["N", 0.5814, 0.2644, 0.5786], ["Mg", 0.1549, 0.7326, 0.6982], ["N", 0.4662, 0.9424, 0.5678], ["Mg", 0.2132, 0.169, 0.6513], ["O", 0.5591, 0.7361, 0.6676], ["O", 0.3141, 0.0554, 0.6283], ["Si", 0.4196, 0.1183, 0.404], ["O", 0.8002, 0.5273, 0.265], ["O", 0.2923, 0.4711, 0.7898], ["Si", 0.5009, 0.6486, 0.2937], ["Si", 0.8204, 0.7898, 0.7758], ["N", 0.6168, 0.4757, 0.4084], ["O", 0.0912, 0.5909, 0.6346], ["O", 0.7351, 0.1218, 0.5696], ["Si", 0.7841, 0.5904, 0.3838], ["Si", 0.019, 0.4591, 0.8702], ["Si", 0.4699, 0.3614, 0.7314], ["Si", 0.7977, 0.1666, 0.3196], ["Si", 0.7166, 0.155, 0.4401], ["O", 0.8508, 0.6989, 0.4307], ["O", 0.832, 0.3151, 0.2916], ["Si", 0.2901, 0.5179, 0.3478], ["O", 0.918, 0.5894, 0.5618], ["Mg", 0.4523, 0.6584, 0.5146], ["O", 0.3398, 0.7255, 0.4801], ["O", 0.353, 0.0767, 0.821], ["Si", 0.898, 0.484, 0.3], ["Si", 0.235, 0.3554, 0.5724], ["Si", 0.0858, 0.6462, 0.3635], ["O", 0.5657, 0.876, 0.3765], ["O", 0.7648, 0.6769, 0.3361], ["O", 0.8634, 0.6882, 0.8061], ["O", 0.3287, 0.2027, 0.4068], ["N", 0.8147, 0.7649, 0.7098], ["O", 0.0523, 0.0107, 0.6777], ["O", 0.0795, 0.2035, 0.7868], ["Mg", 0.5274, 0.8873, 0.6453], ["Si", 0.6142, 0.3669, 0.457], ["Mg", 0.4024, 0.4501, 0.846], ["O", 0.9663, 0.3684, 0.8154], ["O", 0.7602, 0.4365, 0.4864], ["N", 0.783, 0.1599, 0.3832], ["N", 0.0342, 0.6014, 0.7598], ["Mg", 0.0322, 0.3956, 0.6461], ["O", 0.3315, 0.842, 0.6536], ["N", 0.0906, 0.4788, 0.481], ["O", 0.6338, 0.8374, 0.555], ["Mg", 0.3147, 0.6428, 0.8275], ["H", 0.965, 0.8283, 0.2457], ["H", 0.2538, 0.7858, 0.201], ["H", 0.2316, 0.0583, 0.2542], ["H", 0.2871, 0.2434, 0.2186], ["H", 0.0808, 0.1417, 0.887], ["H", 0.5941, 0.6823, 0.8672], ["H", 0.9369, 0.2569, 0.9093], ["H", 0.4782, 0.678, 0.9059]]}, "definitions": "The barrier for holes is the channel's valence edge less the insulator's, and that for electrons is the insulator's conduction edge less the channel's. By our own rule, the glass's valence edge passes over one filled level for every 20 anions, which in oxides usually puts it 0.2 to 0.7 eV under the highest, and with nitrogen can put it further. Its conduction edge passes over up to as many empty levels that are spread over fewer than ten atoms.", "run_times": ["r²SCAN and HSE06 on the channel in our DFT code, 2 runs (3 to 12 atoms): 8 to 30 s each on 16 vCPUs (AMD EPYC, Intel Xeon).", "melt, quench and vibrations of the glass with PET-MAD, 6 runs (124 atoms): 2,067 to 3,829 s each on 4 vCPUs (AMD EPYC).", "r²SCAN relaxation of the glass in our DFT code, 6 runs (124 atoms): 126 to 551 s each on 16 vCPUs (AMD EPYC, Intel Xeon).", "levels of the glass in our DFT code, once with HSE06 and twice with dielectric-dependent PBE0, 6 runs (124 atoms): 183 to 362 s each on 16 vCPUs (AMD EPYC, Intel Xeon).", "melt and quench of the film with PET-MAD, 16 runs (150 atoms): 918 to 3,457 s each on 4 vCPUs (AMD EPYC, Intel Xeon).", "relaxation of the sheet on the film with PET-MAD and D3, 16 runs (186 atoms): 494 to 1,458 s each on 4 vCPUs (AMD EPYC).", "r²SCAN+rVV10 relaxation of the stack in our DFT code, 16 runs (186 atoms): 57 to 361 s each on 16 vCPUs (AMD EPYC, Intel Xeon)."]}